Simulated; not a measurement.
{"formula": "Ag4HgGe2S7", "space_group": "Cc", "property": "point defect", "of": {"defect": "Co on Ge's site", "site": ["Ge", "4a", 0.3487, 0.3291, 0.7844]}, "method": {"name": "r²SCAN supercell at one k-point, searched from several starting structures in PBEsol, corrected for its size, and set against HSE06's band edges", "program": "VASP 6.6.1, with our DFT code for the band edges and the permittivity, and pydefect 0.10.1 for the correction", "known_error": "Twenty-nine levels of Ti to Cu, nearly all in tetrahedral semiconductors, were 0.2 eV from measured ones on average, but both in gaps of over 3.5 eV were 0.8 too high; formation energies were 0.5 eV off for Schottky and Frenkel pairs, nearly all in halides, and a like calculation of neutral oxygen vacancies was 0.8 eV off."}, "notes": ["Where Co has a partly filled d or f shell, its levels are less sure, since r²SCAN misplaces such a shell.", "The remaining notes are on the crystal's structure and ground state.", "r²SCAN puts Cu's and Ag's filled d levels too high, so such a compound's gap is typically 0.6 to 1.1 eV too narrow, and can close."], "caution": "Some of these results are doubtful; see the notes after them.", "structure": {"cell": {"a": 17.621, "b": 6.818, "c": 10.585, "beta": 92.79}, "sites": [["Ag", "4a", 0, 0.1067, 0], ["Ag", "4a", 0.0644, 0.2815, 0.3645], ["Ag", "4a", 0.2144, 0.3136, 0.0716], ["Ag", "4a", 0.2775, 0.1711, 0.4555], ["Hg", "4a", 0.4293, 0.1648, 0.186], ["Ge", "4a", 0.1385, 0.179, 0.7119], ["Ge", "4a", 0.3487, 0.3291, 0.7844], ["S", "4a", 0.0495, 0.3299, 0.8215], ["S", "4a", 0.1074, 0.1254, 0.1683], ["S", "4a", 0.1638, 0.3384, 0.5404], ["S", "4a", 0.2439, 0.1703, 0.8556], ["S", "4a", 0.3147, 0.3594, 0.2522], ["S", "4a", 0.3902, 0.1855, 0.6122], ["S", "4a", 0.4342, 0.2882, 0.9418]], "relaxed_in": "r²SCAN", "starting_structure": "a calculated one from the Materials Project"}, "values": {"host_band_gap_eV": 1.62, "stable_charges": [1, 0, -1, -2], "transition_levels": [{"charges": "+1/0", "above_valence_band_eV": null, "below_conduction_band_eV": null}, {"charges": "0/-1", "above_valence_band_eV": null, "below_conduction_band_eV": null}, {"charges": "-1/-2", "above_valence_band_eV": 1.12, "below_conduction_band_eV": 0.51}], "formation_energy_with_fermi_level_at_valence_band_top_eV": {"+1": 0.98, "0": null, "-1": 1.85, "-2": 2.96}, "formation_energy_with_fermi_level_in_mid_gap_eV": 1.03, "growth_for_these_energies": {"favours_the_defect": "most", "chemical_potentials_from_elements_at_0_K_eV": {"Co": -1.29, "Ge": -1.19}, "in_equilibrium_with": ["solid Ag₂HgGeS₄ from the Materials Project", "solid CoS₂ from the Materials Project", "solid Ag₈GeS₆ from the Materials Project"]}, "unpaired_electrons": {"+1": 0, "0": 3, "-1": 4, "-2": 3}}, "ground_state": {"method": "r²SCAN", "program": "our DFT code", "energy_above_hull_meV_per_atom": 3, "magnetic_order": "none"}, "notes_on_the_results": {"notes": ["Charges from +3 to −3 were calculated, in a supercell of 84 atoms whose images lie 10.6 Å apart. There, at one mean-value k-point, away from Γ, VASP relaxed 34 defect structures with PBEsol, and then, with r²SCAN, the best at each charge that the defect held. A relaxation stops, often at its first step in the second functional, once it is predicted to gain under 4 meV more in the first or 8 meV in the second, and that gain is counted. One that runs out of steps may have up to 50 meV left. The size correction (after Kumagai and Oba) uses a static permittivity of 11.6 to 14.5 by axis. Of two sites it is on the one that is lowest at a charge of −1, by 0.06 eV in PBEsol. Its other charges were started only there, and on another site its levels may differ.", "Aligned by the mean electrostatic potential, HSE06's valence-band top lies 0.49 eV below r²SCAN's, and its conduction-band bottom 0.21 eV above r²SCAN's, whose gap is 0.92 eV with the supercell's settings. These values leave out spin–orbit coupling, which hardly changes the ground state's gap. Unless it is said below, a deep level stays put while those edges move, so its depth changes by that edge's shift.", "At a charge of −1, with four unpaired electrons and 71% of the atoms' spin on one Co, it has 4 S at 2.21 to 2.26 Å, where Ge had 4 S at 2.21 to 2.30 Å. At a charge of −2, with three unpaired electrons and 86% of the atoms' spin on one Co, it has 4 S at 2.25 to 2.29 Å, where Ge had 4 S at 2.21 to 2.30 Å. At a charge of 0, with three unpaired electrons and 77% of the atoms' spin on one Co, it has 4 S at 2.19 to 2.26 Å, where Ge had 4 S at 2.21 to 2.30 Å. At a charge of +1, it has 4 S at 2.09 to 2.15 Å, where Ge had 4 S at 2.21 to 2.30 Å.", "These energies put the crystal 3 meV per atom above its competing phases of other formulas, which is within the functional's error, so it is taken as level with them, which narrows the chemical potentials' range or fixes them.", "At a charge of 0 the defect can capture an electron from the conduction-band bottom, which frees 1.05 eV. Its luminescence isn't settled, since its level (0/−1) turns on whether one of its orbitals moves with a band edge, which is in doubt, so these numbers are only for information. The atoms then move, by 2.7 amu^½ Å in mass-weighted distance, and give 0.14 eV to phonons, so the emission peaks at 0.91 eV. Of that relaxation, 0.09 eV is the correction for the cell's size, mostly for the ions' polarisation beyond it. The motion and its forces are only those within the cell. They relax too little within the cell for the phonons' energy to be told from noise, but by a classical estimate the band is 0.20 eV wide at half its height at 300 K. As it came, that energy is 26 meV, for a Huang–Rhys factor of 5.5, which is only for information. The two states' parabolas cross 1.5 eV up, which is the classical barrier to capture without light. Any error in HSE06's gap passes into these energies.", "These numbers aren't settled, and are only for information. With the Fermi level at the valence-band top, the formation energy came out at 1.20 eV at a charge of +2 and 1.27 eV at 0. Counted from the valence-band top, the runs put the level (+1/0) at 0.30 eV and the level (0/−1) at 0.58 eV.", "With the Fermi level at the valence-band top, the formation energy is 6.61 eV at a charge of −3. By these runs that charge is never stable, and in a larger cell the defect may not keep it.", "With the Fermi level less than 0.14 eV below the conduction-band bottom its energy is below zero, so it would form until it had pushed the Fermi level back.", "The energy at a charge of 0 and the levels beside it aren't settled, since they turn on whether one of its orbitals shifts with a band edge from r²SCAN to HSE06. Only the nearest neighbours are listed, so longer bonds may be left out."]}, "run_times": {"this_property": ["Our DFT code, HSE06 single point with band energies (28 atoms, 30 k-points, bands at 3 k-points): 9.1 min on 32 vCPUs (AMD EPYC).", "Our DFT code, r²SCAN single point with band energies (28 atoms, 30 k-points, bands at 4 k-points): 18 s on 16 vCPUs (AMD EPYC).", "Our DFT code, r²SCAN DFPT Γ-point phonons, permittivity and Born charges with their ground state (28 atoms, 45 k-points, 144-point k-mesh for the density and further k-points of its own for the field's response): 14 min on 16 vCPUs (AMD EPYC).", "Our DFT code, r²SCAN DFPT Γ-point phonons with their ground state (28 atoms, 162 k-points): 23 min on 16 vCPUs (AMD EPYC).", "pydefect, finite-size charge corrections, 41 runs: 2 to 4 s each on 4 vCPUs, summing to 1.7 min.", "Its runs, timed or not, include those on the perfect crystal, and any on an element, but not those behind its hull of competing phases."]}}